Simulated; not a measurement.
{"formula": "Li4EuN2", "space_group": "I4_1/amd", "property": "plasma frequency and Fermi velocity", "method": {"name": "r²SCAN", "program": "The DFT code and BoltzTraP2 26.3.1", "known_error": "In our tests on 28 metals, its plasma frequencies missed the measured ones by 13% in the median and were mostly too high, most of all in the magnets Fe and FeSn, at 1.7 and 2.6 times the measured."}, "notes": ["BoltzTraP2 interpolated the bands from 273 irreducible k-points. The sums over the Fermi surface are at 300 K, without spin–orbit coupling. The plasma frequency is Drude's, unscreened. All electrons are taken to have one mean free path λ, which isn't calculated. Correlations that make electrons heavier are left out.", "r²SCAN puts europium's filled 4f states too high, so the real crystal may be a semiconductor, with no Fermi surface.", "These are the figures of the magnetic order that is given, and can change much with that order.", "The remaining notes are on the crystal's structure and ground state.", "r²SCAN can make the volume of a compound of divalent Eu 5% too small. It also binds trivalent Eu too weakly, by about 0.6 eV for each Eu atom beyond its usual error, in our test against measurement.", "r²SCAN can choose the wrong magnetic order in a metal."], "caution": "Some of these results are doubtful; see the notes after them.", "values": {"plasma_frequency_eV": 0.44, "rms_fermi_velocity_1e5_m_per_s": 1.1, "resistivity_times_mean_free_path_1e-16_ohm_m2": 432, "lowest_plasma_frequency_eV": 0.32, "highest_plasma_frequency_eV": 0.49, "resistivity_times_mean_free_path_along_best_axis_1e-16_ohm_m2": 318, "resistivity_times_mean_free_path_along_worst_axis_1e-16_ohm_m2": null, "spin_polarisation_of_current_percent": 1}, "structure": {"origin_choice": 2, "cell": {"a": 3.782, "c": 25.917}, "sites": [["Li", "8e", 0, 0.25, 0.3063], ["Li", "8e", 0, 0.25, 0.7707], ["Eu", "4a", 0, 0.75, 0.125], ["N", "8e", 0, 0.25, 0.0597]], "relaxed_in": "r²SCAN", "starting_structure": "a calculated one, made by putting other elements into a structure from the Materials Project or the Crystallography Open Database and relaxing it with the learned potential PET-OMat"}, "ground_state": {"method": "r²SCAN", "program": "dft", "energy_above_hull_meV_per_atom": 3, "magnetic_order": "ferromagnetic", "kind_of_order_is_decided_in_this_method": false}, "notes_on_the_results": {"notes": ["The plasma frequency is 0.49 eV in the ab plane and 0.32 along c, with a root mean square of 0.44.", "The resistivity times λ is 318 × 10⁻¹⁶ Ω m² in the ab plane and 1500 along c, with a harmonic mean of 432. A product of over 999 isn't given as a value, since it is only rough, and the k-mesh's noise can make it far too low.", "The mean plasma frequency is 0.31 eV for the majority spin and 0.31 eV for the minority spin, which add in squares. In these sums the two spins have 0.08 and 0.00 states per eV and atom. With one relaxation time, the current's spin polarisation is 1%, in favour of the majority spin.", "In this method it has few carriers, whose number rests on a slight overlap of the bands, so these figures are only rough.", "The remaining notes are on the crystal's structure and ground state.", "The magnetic order is undecided, since the lowest states are too close to rank with confidence.", "r²SCAN puts europium's filled 4f states too high, which often closes a gap, and then makes its magnetic order unreliable. In that functional the crystal's electrons nearly fill whole bands, so the real one may well be a semiconductor."]}, "run_times": {"this_property": ["r²SCAN single point with band energies, 5 runs (14 atoms, 484 k-points, spin-polarised): from 12 s (bands at 51 k-points) to 30 s (bands at 320 k-points) on 16 vCPUs, summing to 89 s.", "BoltzTraP2, band interpolation and Boltzmann transport, 3 runs (14 atoms, 20 bands): from 8 s (51 irreducible k-points) to 10 s (273 irreducible k-points) on 4 vCPUs (Intel Xeon), summing to 26 s.", "Together these used 25 vCPU-minutes."]}}